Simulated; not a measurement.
{"formula": "C8H8Cl2CuNO2", "space_group": "P-1", "property": "effective masses", "method": {"name": "r²SCAN+rVV10 without spin–orbit coupling or phonons, as the bare bands' conductivity masses, averaged over each edge's carriers at 300 K", "program": "The DFT code and BoltzTraP2 26.3.1"}, "notes": ["A carrier's mass is the harmonic mean over directions.", "The distance to the next band is the least at one k-point, among the states within 0.1 eV of the edge.", "A density-of-states mass gives the effective density of states at 300 K, and can lie under the conductivity mass where a band isn't parabolic.", "Values are capped at 50 mₑ. A heavier mass is only rough, and the interpolation's noise can make it far too light.", "Coordinates of k are in the reciprocal axes of the conventional cell.", "The remaining notes are on the crystal's structure and ground state.", "r²SCAN binds monovalent Cu in halides too weakly against divalent Cu and the metal, by 0.3 to 0.5 eV for each Cu atom in our tests against measurement. So it makes the real CuCl, CuBr and CuI unstable, and halides with less Cu too stable.", "r²SCAN+rVV10 puts Cu's and Ag's filled d levels too high, so such a compound's gap is typically 0.6 to 1.1 eV too narrow, and can close."], "caution": "Some of these results are doubtful; see the notes after them.", "values": {"electron_mass_mₑ": 5.7, "electron_masses_by_direction_mₑ": {"at 14° from [01−1]": 2.9, "at 10° from a": 6.0, "at 12° from [1−1−1]": "over 50"}, "electron_density_of_states_mass_mₑ": 8.0, "effective_density_of_conduction_states_at_300_K_per_cm3": 5.6e+20, "conduction_bottom_at": "zone-boundary point k = (0, 0, 0.5)", "distance_to_the_next_conduction_band_eV": 0.01, "hole_mass_mₑ": "over 50", "hole_masses_by_direction_mₑ": {"at 11° from [10−1]": 36, "at 16° from [1−10]": "over 50", "at 19° from [111]": "over 50"}, "hole_density_of_states_mass_mₑ": 19, "effective_density_of_valence_states_at_300_K_per_cm3": 2.1e+21, "valence_top_at": "near k = (0.27, −0.17, 0.17)", "distance_to_the_next_valence_band_eV": 0.19}, "structure": {"cell": {"a": 7.126, "b": 8.702, "c": 8.615, "alpha": 77.58, "beta": 73.32, "gamma": 70.23}, "sites": [["N", "2i", 0.0536, 0.306, 0.3152], ["H", "2i", 0.0152, 0.043, 0.8401], ["H", "2i", 0.0805, 0.4013, 0.35], ["H", "2i", 0.1596, 0.3982, 0.7491], ["H", "2i", 0.2106, 0.7528, 0.918], ["H", "2i", 0.224, 0.8976, 0.3419], ["H", "2i", 0.2654, 0.1377, 0.4349], ["H", "2i", 0.3416, 0.482, 0.995], ["H", "2i", 0.4378, 0.9436, 0.9242], ["Cu", "2i", 0.5017, 0.5351, 0.3117], ["C", "2i", 0.005, 0.0576, 0.2025], ["C", "2i", 0.081, 0.654, 0.781], ["C", "2i", 0.1038, 0.7813, 0.8413], ["C", "2i", 0.1389, 0.0226, 0.3045], ["C", "2i", 0.1619, 0.1512, 0.3589], ["C", "2i", 0.1973, 0.4817, 0.8041], ["C", "2i", 0.3245, 0.4118, 0.9126], ["C", "2i", 0.3987, 0.2313, 0.9487], ["O", "2i", 0.3548, 0.1364, 0.8868], ["O", "2i", 0.4844, 0.8186, 0.9453], ["Cl", "2i", 0.1805, 0.6259, 0.2806], ["Cl", "2i", 0.494, 0.7049, 0.5123]], "relaxed_in": "r²SCAN+rVV10", "starting_structure": "a measured one from the Crystallography Open Database"}, "ground_state": {"method": "r²SCAN+rVV10", "program": "dft", "energy_above_hull_meV_per_atom": 184, "magnetic_order": "none"}, "notes_on_the_results": {"notes": ["Electrons, whose edge lies at the zone-boundary point k = (0, 0, 0.5): 2.89 mₑ at 14° from [01−1], 6.02 at 10° from a and 59 at 12° from [1−1−1], with a harmonic mean of 5.67. Their density-of-states mass, with all bands and valleys, is 7.95 mₑ. At the edge's own wavevector, the next band lies 0.18 eV higher. Among the states within 0.1 eV of the edge, that vertical distance falls to about 0.01 eV.", "Holes, whose edge lies at a point near k = (0.27, −0.17, 0.17): 36.3 mₑ at 11° from [10−1], 130 at 16° from [1−10] and 170 at 19° from [111], with a harmonic mean of 74. Their density-of-states mass, with all bands and valleys, is 19.4 mₑ. At the edge's own wavevector, the next band lies 0.24 eV lower. Among the states within 0.1 eV of the edge, that vertical distance falls to about 0.19 eV.", "HSE06 puts the conduction bottom near k = (0, 0.34, −0.07), so the electrons' masses may differ from these.", "HSE06 puts the valence top near k = (0, 0.34, −0.07), so the holes' masses may differ from these.", "The gap of these bands, 1.70 eV, is well under HSE06's with spin–orbit coupling, 2.87, so their edges may be other states than the real ones, or have other shapes."], "on_the_method": {"known_error": "We have no test on crystals of molecules or on bands as narrow as its electrons' and holes', whose masses depend strongly on the functional, and whose real carriers often hop as small polarons."}}, "run_times": {"this_property": ["r²SCAN+rVV10 single point with band energies, 6 runs (44 atoms, 36 k-points): from 8 s (bands at 2 k-points) to 44 s (bands at 320 k-points) on 16 vCPUs, summing to 2.4 min.", "BoltzTraP2, band interpolation and Boltzmann transport (44 atoms, 6 bands, 379 irreducible k-points): 4 s on 4 vCPUs (Intel Xeon).", "Together these used 38 vCPU-minutes."]}}